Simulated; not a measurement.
{"formula": "Fr2ZnSe2", "space_group": "Ibam", "property": "spin–orbit splittings at the band edges", "method": {"name": "r²SCAN with spin–orbit coupling", "program": "dft", "known_error": "In our tests on 11 semiconductors with no atom heavier than tellurium, r²SCAN's split-off energies were typically 5% under the measured ones (in Carrier and Wei, arXiv:cond-mat/0403409), while its gaps are usually too narrow, and its spin splittings have had only one test against measurement (Sakano et al., arXiv:1205.3005)."}, "notes": ["The bands, and so the gap, were made self-consistent with spin–orbit coupling, with no atom moved.", "The crystal has an inversion, which with time reversal keeps every level twofold, so no band's spins are split.", "Coordinates of k are in the reciprocal axes of the conventional cell.", "The remaining notes are on the crystal's structure and ground state.", "Nearly all the compounds of Fr from which the hull is built are copies of like elements' compounds, so a missing competing phase is likelier than usual.", "The gap in r²SCAN+rVV10 is typically 20 to 30% too narrow, by our tests."], "values": {"r²SCAN_gap_without_the_coupling_eV": 2.35, "r²SCAN_gap_with_the_coupling_eV": 2.3, "valence_top_at": "near k = (0, 0.01, 0.24)", "conduction_bottom_at": "Γ", "valence_spin_splitting_meV": 0, "valence_spin_splitting_coefficient_α_eV_Å": 0, "conduction_spin_splitting_meV": 0, "conduction_spin_splitting_coefficient_α_eV_Å": 0}, "structure": {"cell": {"a": 7.497, "b": 14.561, "c": 6.671}, "sites": [["Fr", "8j", 0.1693, 0.351, 0], ["Zn", "4a", 0, 0, 0.25], ["Se", "8j", 0.1721, 0.0929, 0]], "relaxed_in": "r²SCAN+rVV10", "starting_structure": "a guess, made by putting other elements into another crystal's structure, with its cell estimated from like compounds, by learned potentials and a fit to DFT's volumes"}, "ground_state": {"method": "r²SCAN+rVV10", "program": "dft", "energy_above_hull_meV_per_atom": 0, "magnetic_order": "none"}, "notes_on_the_results": {"notes": ["Without the coupling, neither edge is a threefold level that lies clear of the other bands, so no split-off energy is given."]}, "run_times": {"this_property": ["r²SCAN single point, 2 runs (10 atoms): 23 s (32 k-points) and 39 s (120 k-points) on 4 vCPUs (Intel Xeon).", "r²SCAN single point with band energies (10 atoms, 32 k-points, bands at 61 k-points): 23 s on 16 vCPUs (Intel Xeon).", "r²SCAN single point with band energies, 2 runs (10 atoms, 32 k-points): 23 s (bands at 10 k-points) and 50 s (bands at 29 k-points) on 4 vCPUs (Intel Xeon).", "r²SCAN+SOC single point with band energies (10 atoms, 32 k-points, with a search for the band edges over many further k-points): 11 min on 16 vCPUs (Intel Xeon).", "Together these used 3.3 vCPU-hours."]}}